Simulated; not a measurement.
{"formula": "Li2Nb4O11", "space_group": "C2/m", "property": "phonon spectrum", "method": {"name": "harmonic phonons by finite displacements in r²SCAN+rVV10", "program": "Our DFT code for the forces and phonopy 4.13 for the interpolation, with our own scripts for the force constants and sums", "known_error": "In our tests of r²SCAN, 11 of 136 crystals with a measured structure had an imaginary mode, and in 7 crystals whose lowest mode was at 20i to 73i cm⁻¹, VASP's lay within 9 cm⁻¹ of it."}, "notes": ["The force constants are from frozen waves at 6 distinct wavevectors, on a superlattice that is at least 7 Å across.", "The LO–TO splitting is from Born charges and ε∞ found by perturbation theory in our DFT code with r²SCAN.", "The optical frequencies at Γ are without the shift of the longitudinal modes.", "The zone's boundary is listed only where a wave doubles the cell.", "The dispersion's lines are in the reciprocal axes of the conventional cell, and run from Γ up to the wave that doubles the primitive cell. A point with * is interpolated, which is least sure for the lowest branches, and can make a real mode imaginary. At ζ = 0 the longitudinal modes have their shift for that direction. On a superlattice under 10 Å across, a low mode with * can be off by half or more, as one was in our test of HfVGe.", "A negative frequency is an imaginary one.", "Wavevectors q are in the reciprocal axes of the conventional cell.", "The remaining notes are on the crystal's structure and ground state.", "In a wide-gap oxide of Ti, V, Nb, Ta, Mo or W, the gap in r²SCAN+rVV10 is typically 0 to 15% below the measured edge of absorption, by our tests."], "caution": "Some of these results are doubtful; see the notes after them.", "structure": {"cell": {"a": 15.496, "b": 3.727, "c": 11.072, "beta": 133.59}, "sites": [["Li", "4i", 0.1476, 0, 0.8539], ["Nb", "4i", 0.1709, 0, 0.1832], ["Nb", "4i", 0.3867, 0, 0.6141], ["O", "2a", 0, 0, 0], ["O", "4i", 0.1585, 0, 0.3914], ["O", "4i", 0.2179, 0, 0.0765], ["O", "4i", 0.3433, 0, 0.4117], ["O", "4i", 0.3391, 0, 0.7653], ["O", "4i", 0.4564, 0, 0.2345]], "relaxed_in": "r²SCAN+rVV10", "starting_structure": "a calculated one from the Alexandria database"}, "values": {"has_imaginary_modes": true, "most_imaginary_frequency_cm-1": -160, "most_imaginary_at": "Γ", "highest_frequency_cm-1": 969, "optical_frequencies_at_gamma_cm-1": [-160, -135, 95, 96, 112, 122, 129, 130, 140, 154, 173, 173, 194, 207, 209, 212, 224, 225, 227, 229, 245, 262, 264, 267, 273, 283, 301, 312, 364, 400, 432, 455, 470, 485, 487, 501, 551, 554, 571, 666, 691, 692, 755, 812, 884, 893, 935, 962], "highest_longitudinal_frequency_at_gamma_cm-1": 967, "frequencies_at_zone_boundary_cm-1": {"q = (0, 0, 1/2)": [-160, -135, 56, 59, 61, 64, 100, 107, 107, 130, 139, 156, 167, 178, 191, 198, 203, 209, 210, 211, 212, 220, 228, 246, 251, 258, 262, 271, 297, 327, 359, 383, 396, 447, 474, 484, 487, 500, 515, 552, 561, 573, 666, 690, 707, 811, 852, 900, 904, 958, 969], "q = (1, 0, 0)": [-160, -136, 42, 52, 71, 77, 98, 108, 113, 121, 141, 167, 175, 177, 179, 185, 196, 197, 206, 213, 217, 227, 231, 236, 251, 265, 272, 283, 290, 335, 359, 380, 392, 437, 465, 477, 487, 500, 513, 552, 572, 573, 666, 690, 694, 794, 857, 891, 915, 954, 959], "q = (1, 0, 1/2)": [-159, -135, -12, 35, 64, 65, 104, 111, 129, 132, 139, 150, 153, 159, 180, 200, 207, 212, 214, 218, 232, 241, 244, 252, 262, 270, 273, 277, 292, 326, 329, 365, 401, 436, 461, 464, 492, 494, 530, 536, 554, 571, 666, 691, 698, 779, 824, 892, 928, 947, 964], "q = (1/2, 1/2, 1/2)": [-85, -64, -36, 17, 90, 106, 114, 122, 130, 138, 152, 164, 181, 185, 185, 194, 205, 211, 220, 241, 244, 256, 294, 299, 316, 322, 344, 348, 348, 377, 381, 396, 398, 401, 411, 418, 456, 462, 465, 465, 552, 656, 662, 780, 784, 799, 848, 898, 904, 913, 927], "q = (1/2, 1/2, 0)": [-81, -60, -47, -44, 90, 108, 116, 121, 139, 140, 153, 164, 176, 178, 181, 192, 200, 221, 229, 235, 240, 257, 297, 301, 316, 324, 341, 345, 351, 378, 379, 397, 398, 408, 411, 413, 458, 459, 464, 466, 552, 658, 661, 760, 798, 825, 829, 896, 906, 912, 928]}, "dispersion_cm-1": {"(ζ, 0, 0)": {"ζ = 0": [-160, -135, 0, 0, 0, 95, 96, 112, 122, 130, 135, 144, 154, 173, 194, 197, 207, 209, 224, 225, 227, 229, 242, 245, 264, 267, 273, 283, 301, 312, 347, 364, 400, 455, 469, 478, 487, 494, 514, 551, 554, 571, 666, 691, 755, 790, 819, 884, 930, 960, 962], "ζ = 1/2*": [-160, -136, 25, 37, 66, 85, 95, 99, 109, 136, 144, 153, 155, 181, 193, 195, 202, 202, 216, 218, 223, 229, 229, 249, 251, 263, 272, 283, 295, 328, 359, 367, 397, 444, 469, 478, 488, 498, 518, 553, 554, 572, 666, 690, 719, 799, 831, 887, 924, 959, 962], "ζ = 1": [-160, -136, 42, 52, 71, 77, 98, 108, 113, 121, 141, 167, 175, 177, 179, 185, 196, 197, 206, 213, 217, 227, 231, 236, 251, 265, 272, 283, 290, 335, 359, 380, 392, 437, 465, 477, 487, 500, 513, 552, 572, 573, 666, 690, 694, 794, 857, 891, 915, 954, 959]}, "(0, ζ, 0)": {"ζ = 0": [-138, -135, 0, 0, 0, 95, 111, 112, 122, 129, 130, 140, 157, 173, 173, 194, 207, 209, 212, 225, 227, 229, 245, 262, 264, 267, 270, 283, 289, 301, 312, 364, 400, 432, 455, 470, 485, 487, 501, 551, 571, 666, 691, 692, 755, 812, 836, 884, 893, 935, 962], "ζ = 1/2*": [-82, -70, -30, 9, 93, 108, 114, 114, 130, 142, 157, 160, 178, 183, 187, 197, 204, 215, 217, 240, 241, 255, 297, 298, 313, 324, 341, 350, 350, 376, 382, 398, 399, 402, 410, 418, 455, 461, 462, 467, 553, 657, 662, 780, 783, 800, 846, 899, 906, 913, 927], "ζ = 1": [-160, -136, 42, 52, 71, 77, 98, 108, 113, 121, 141, 167, 175, 177, 179, 185, 196, 197, 206, 213, 217, 227, 231, 236, 251, 265, 272, 283, 290, 335, 359, 380, 392, 437, 465, 477, 487, 500, 513, 552, 572, 573, 666, 690, 694, 794, 857, 891, 915, 954, 959]}, "(0, 0, ζ)": {"ζ = 0": [-160, -135, 0, 0, 0, 95, 96, 112, 122, 130, 132, 148, 154, 173, 181, 194, 207, 209, 223, 224, 225, 227, 230, 245, 264, 267, 273, 283, 301, 308, 340, 364, 400, 455, 469, 483, 487, 500, 529, 551, 554, 571, 666, 691, 755, 773, 862, 884, 910, 962, 967], "ζ = 1/4*": [-160, -135, 23, 34, 57, 78, 102, 106, 117, 126, 137, 154, 160, 174, 188, 196, 204, 208, 216, 217, 220, 226, 228, 248, 254, 260, 272, 276, 293, 320, 354, 371, 398, 451, 471, 484, 487, 502, 519, 553, 558, 572, 666, 690, 725, 798, 857, 892, 908, 960, 968], "ζ = 1/2": [-160, -135, 56, 59, 61, 64, 100, 107, 107, 130, 139, 156, 167, 178, 191, 198, 203, 209, 210, 211, 212, 220, 228, 246, 251, 258, 262, 271, 297, 327, 359, 383, 396, 447, 474, 484, 487, 500, 515, 552, 561, 573, 666, 690, 707, 811, 852, 900, 904, 958, 969]}}, "density_of_states": {"bin_width_cm-1": 50, "percent_of_modes": [2, 4, 10, 11, 12, 8, 8, 7, 4, 7, 1, 2, 1, 3, 1, 3, 2, 3, 4, 1], "percent_imaginary": 4.9}, "mean_frequency_cm-1": null, "zero_point_energy_meV_per_atom": null, "vibrational_entropy_J_per_K_mol_atoms": null, "isochoric_heat_capacity_J_per_K_mol_atoms": null}, "ground_state": {"method": "r²SCAN+rVV10", "program": "our DFT code", "energy_above_hull_meV_per_atom": 100, "magnetic_order": "none"}, "notes_on_the_results": {"notes": ["There are imaginary modes at 6 of the 6 wavevectors that were calculated. The lowest calculated mode is 160i cm⁻¹ at Γ. It has 88% of its kinetic energy on Li and 11% on O, and moves the atoms mostly along b. Li moves furthest. So the crystal would distort at 0 K, unless zero-point motion prevents it. Heat can make such a structure stable, which harmonic phonons can't show.", "The sums over the modes don't count as values, since they need every mode to be real. With every imaginary mode, which is 4.9% of all, taken as a real one of the same size, the sums over the zone give a mean frequency of 369 cm⁻¹, a zero-point energy of 68.6 meV per atom, and at 298 K an entropy of 21.1 and a heat capacity of 18.8 J/(K·mol of atoms).", "The remaining notes are on the crystal's structure and ground state.", "Another structure of this formula, one from the Materials Project in space group C2/c, lies 45 meV per atom below the crystal."]}, "run_times": {"this_property": ["Our DFT code, r²SCAN+rVV10 single point, 147 runs: from 6 s (17 atoms, 64 k-points) to 24 s (34 atoms, 32 k-points) on 16 vCPUs (AMD EPYC), summing to 35 min.", "Our DFT code, r²SCAN DFPT permittivity and Born charges with their ground state (17 atoms, 48 k-points, further k-points of its own for the field's response): 15 s on 16 vCPUs (AMD EPYC).", "phonopy, phonon spectrum and thermal properties from given force constants (17 atoms): 7 s on 4 vCPUs (AMD EPYC).", "phonopy, phonon density of states from given force constants (17 atoms): 4 s on 4 vCPUs (AMD EPYC).", "phonopy, phonon dispersion from given force constants (17 atoms): 1 s on 4 vCPUs (AMD EPYC).", "Together these used 9.5 vCPU-hours."]}}